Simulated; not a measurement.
{"formula": "Ba3Ca2Si2N6", "space_group": "C2/c", "property": "point defect", "of": {"defect": "Si vacancy"}, "method": {"name": "r²SCAN supercell at one k-point, searched from several starting structures in PBEsol, corrected for its size, and set against HSE06's band edges", "program": "VASP 6.6.1, with our DFT code for the band edges and the permittivity, and pydefect 0.10.1 for the correction"}, "notes": ["Charges from +4 to −4 were calculated, in a supercell of 78 atoms whose images lie 10.1 Å apart. There, at one mean-value k-point, away from Γ, VASP relaxed 78 defect structures with PBEsol, and then, with r²SCAN, the best at each charge that the defect held. A relaxation stops, often at its first step in the second functional, once it is predicted to gain under 4 meV more in the first or 8 meV in the second, and that gain is counted. One that runs out of steps may have up to 50 meV left. The size correction (after Kumagai and Oba) uses a static permittivity of 16.4 to 19.9 by axis.", "N₂ is taken as no richer than at 1000 K and 1 bar, and all else is at 0 K.", "The remaining notes are on the crystal's structure and ground state.", "The gap in r²SCAN is typically 20 to 30% too narrow, by our tests."], "caution": "Some of these results are doubtful; see the notes after them.", "structure": {"cell": {"a": 10.06, "b": 6.833, "c": 13.288, "beta": 101.51}, "sites": [["Ba", "4e", 0, 0.0964, 0.25], ["Ba", "8f", 0.0599, 0.2373, 0.9923], ["Ca", "8f", 0.152, 0.4406, 0.7174], ["Si", "8f", 0.221, 0.3511, 0.4205], ["N", "8f", 0.0637, 0.4535, 0.3707], ["N", "8f", 0.1671, 0.1036, 0.6613], ["N", "8f", 0.2126, 0.0908, 0.4461]], "relaxed_in": "r²SCAN", "starting_structure": "a calculated one from the Materials Project"}, "values": {"host_band_gap_eV": 2.63, "stable_charges": null, "transition_levels": [{"charges": "+4/+2", "above_valence_band_eV": 0.01, "below_conduction_band_eV": 2.62}, {"charges": "+2/+1", "above_valence_band_eV": 1.52, "below_conduction_band_eV": 1.11}, {"charges": "+1/0", "above_valence_band_eV": null, "below_conduction_band_eV": null}, {"charges": "0/-1", "above_valence_band_eV": null, "below_conduction_band_eV": null}, {"charges": "-1/-2", "above_valence_band_eV": 2.13, "below_conduction_band_eV": 0.5}, {"charges": "-2/-4", "above_valence_band_eV": 2.14, "below_conduction_band_eV": 0.49}], "formation_energy_with_fermi_level_at_valence_band_top_eV": {"+4": 0.75, "+3": 1.5, "+2": 0.77, "+1": 2.29, "0": null, "-1": 5.71, "-2": 7.84, "-3": 10.14, "-4": 12.13}, "formation_energy_with_fermi_level_in_mid_gap_eV": null, "growth_for_these_energies": {"favours_the_defect": "most", "chemical_potentials_from_elements_at_0_K_eV": {"Si": -3.33}, "in_equilibrium_with": ["N₂ gas at 1000 K and 1 bar", "solid Ba₁₂N₇ from our own calculations", "solid Ca₄SiN₄ from the Materials Project"]}, "opposite_growth": {"chemical_potentials_from_elements_at_0_K_eV": {"Si": -1.57}, "in_equilibrium_with": ["elemental Ba", "solid BaSiN₂ from the Materials Project", "solid Ca₅Si₂N₆ from the Materials Project"], "adds_to_formation_energy_eV": 1.76}, "unpaired_electrons": {"+4": 0, "+2": 0, "+1": 1, "0": 0, "-1": null, "-2": 2, "-4": 0}, "capture_of_a_carrier": {"charge_before": 1, "captures": "hole", "zero_phonon_line_eV": 1.52, "relaxation_energy_eV": 0.49, "mean_phonon_energy_meV": 58, "huang_rhys_factor": 8.4, "classical_barrier_to_nonradiative_capture_eV": 0.54, "emission_peak_if_radiative_eV": 1.03, "emission_width_at_300_K_eV": 0.44}}, "ground_state": {"method": "r²SCAN", "program": "our DFT code", "energy_above_hull_meV_per_atom": 0, "magnetic_order": "none"}, "notes_on_the_results": {"notes": ["Aligned by the mean electrostatic potential, HSE06's valence-band top lies 0.53 eV below r²SCAN's, and its conduction-band bottom 0.14 eV above r²SCAN's, whose gap is 1.97 eV with the supercell's settings. Unless it is said below, a deep level stays put while those edges move, so its depth changes by that edge's shift.", "The level (+4/+2) takes more than one electron at once (negative U), and there the charge +3 lies 0.74 eV higher. The level (−2/−4) takes more than one electron at once (negative U), and there the charge −3 lies 0.15 eV higher.", "At a charge of −4, its 4 nearest N (at first 1.74 to 1.82 Å away) move about 0.45 Å outwards. At a charge of −2, with two unpaired electrons and 50% of the atoms' spin on two N, one N atom nearby moves 2.6 Å, into the empty site, and then has 1 N at 1.33 Å. At a charge of −1, with one unpaired electron and 66% of the atoms' spin on two N, one N atom nearby moves 2.3 Å, into the empty site, and then has 1 N at 1.28 Å. At a charge of +1, with one unpaired electron, one N atom nearby moves 2.2 Å, into the empty site, and then has 2 N at 1.32 to 1.35 Å. At a charge of +2, one N atom nearby moves 2.1 Å, into the empty site, and then has 2 N at 1.32 Å.", "At a charge of 0 it or the atoms near it can rearrange, but the best such structure that was found misses being stable by 0.10 eV where it comes nearest: one N atom nearby moves 1.8 Å, and then has 1 N at 1.25 Å.", "At a charge of +1 the defect can capture a hole from the valence-band top, which frees 1.52 eV. The atoms then move, by 2.5 amu^½ Å in mass-weighted distance, and give 0.49 eV to phonons, so the emission peaks at 1.03 eV. Of that relaxation, 0.18 eV is the correction for the cell's size, mostly for the ions' polarisation beyond it. The motion and its forces are only those within the cell. By the forces that set off that motion, the phonons' mean energy is 58 meV, and so the Huang–Rhys factor is 8.4. That makes the band 0.40 eV wide at half its height in the cold, and 0.44 eV at 300 K. The two states' parabolas cross 0.54 eV up, which is the classical barrier to capture without light. Any error in HSE06's gap passes into these energies. Stiff modes rule the phonons' mean energy, so the Huang–Rhys factor is a lower bound. In our tests in GaN, this method's emission peaks were 0.15 to 0.9 eV too low.", "At a charge of −2 or above, the vacancy's holes can bond the anions around it in many ways. So further starting structures brought those anions together, or moved one towards the empty site. The most promising new structures, if any, were also relaxed in r²SCAN, and count where it finds them clearly lower. A still lower one isn't ruled out. The spin isn't settled, since with three unpaired electrons the charge of −1 lies only about 0.10 eV higher than with one. That near the valence-band top, and at so high a charge, (+4/+2) may not lie in the gap at all, given the error of the correction for the cell's size.", "The closed shell at a charge of 0 came out unstable beside a stable open one, from whose structure it wasn't started. So a lower form or spin of it may have been missed, and its energy and levels aren't settled. That charge may be the lowest in mid-gap, so the energy there isn't settled.", "These numbers aren't settled, and are only for information. The charges that came out stable are +4, +2, +1, −1, −2 and −4. With the Fermi level at the valence-band top, the formation energy came out at 4.10 eV at a charge of 0. Counted from the valence-band top, the runs put the level (+1/−1) at 1.71 eV. In mid-gap the formation energy came out at 3.40 eV.", "The size correction reaches 2.3 eV, so the energy at a charge of −4 is less sure. The level (+4/+2) lies inside r²SCAN's own valence band, and would leave the gap if it moved with that edge to HSE06's. Its structure at a charge of +4 isn't described here, and may differ by bonds that are broken or made. Each charge's spin was chosen at a k-point that splits degenerate levels, and in PBEsol unless another came close there, so a higher one may be the true one. Only the nearest neighbours are listed, so longer bonds may be left out. HSE06 often makes so wide a gap too narrow, by a few tenths of an eV or, in the widest, by over 2 eV, so levels may lie further from one edge or both than is given, and one just inside the true gap may be missed. The edges' error also passes into the formation energies of charged states, and of those with a shallow or localised carrier."], "on_the_method": {"known_error": "This sort of defect wasn't checked systematically, but donors' levels deeper than 0.1 eV were 0.4 eV from measured ones on average, and anion vacancies' 0.6 eV; formation energies were 0.5 eV off for Schottky and Frenkel pairs, nearly all in halides, and a like calculation of neutral oxygen vacancies was 0.8 eV off."}}, "run_times": {"this_property": ["Our DFT code, r²SCAN single point (26 atoms, 24 k-points): 15 s on 4 vCPUs (AMD EPYC).", "Our DFT code, HSE06 single point with band energies (26 atoms, 30 k-points, bands at 2 k-points): 3.7 min on 16 vCPUs (AMD EPYC).", "Our DFT code, r²SCAN single point with band energies (26 atoms, 42 k-points, bands at 4 k-points): 9 s on 16 vCPUs (AMD EPYC).", "Our DFT code, r²SCAN DFPT Γ-point phonons, permittivity and Born charges with their ground state (26 atoms, 36 k-points, further k-points of its own for the field's response): 2.3 min on 16 vCPUs (AMD EPYC).", "pydefect, finite-size charge corrections, 82 runs: 2 to 4 s each on 4 vCPUs, summing to 3.2 min.", "Its runs, timed or not, include those on the perfect crystal, and any on an element, but not those behind its hull of competing phases."]}}